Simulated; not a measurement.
{"material": "amorphous SiO₂/largely crystalline HfO₂ with an oxide layer of 50% Nd and 50% Sc", "family": "dipole layers between amorphous silica and largely crystalline hafnia", "design": {"dopant": "Sc", "codopant": "Nd", "share": 50}, "added_cations_1e14_per_cm2": {"Nd": 3.63, "Sc": 3.63}, "method": "Learned potentials made this structure. NEP89 quenched the two films, and PET-MAD relaxed them, and then, with every mass set to 25 u, melted the middle of the stack at 5000 K, held it at 3200 K for 4.5 ps, cooled it to 1400 K in 9 ps and then to 100 K, and relaxed it. r²SCAN in our DFT code at 500 eV (PAW, Γ point, dipole correction) then relaxed it for up to 12 steps, towards 0.12 eV/Å. Atoms tagged 0 stayed where the potentials put them, and those tagged 2 moved as one body. The undoped stacks' and crystalline oxides' values were calculated beforehand in our DFT code, with the same PAW files. A threshold shift is the vacuum step of a blank, which is the same stack with a layer of HfO₂, less this stack's. The learned potential is poor for open 4f shells, so it melted La in place of Nd, and only the DFT relaxation tells the two apart. There Nd is trivalent, with its 4f electrons held in the core, so their levels are left out of the gap.", "check_against_measurements": "This method missed its check: for six elements, differences between mean shifts were 0.32 V off, where 0.25 was allowed and predicting no change gives 0.44. That supports a large change's direction, and not its size. The other quantities are unchecked. No measured shift was compared for Nd. Measured with Sc alone, in other stacks: −0.05 V for a whole film of its oxide, with fixed charge taken out (Adachi et al., ECS Transactions 11(4), 157, 2007).", "limits": "There is no silicon channel, gate metal or fixed charge, and the layer was put at the interface by hand. The potentials have no explicit long-range electrostatics. PET-MAD's energies favour large dipoles more than r²SCAN's do, so it probably exaggerates differences between layers. The slab's free faces can set its gap. The melt's height is fixed by an assumed volume for each oxide, which the added thickness mostly repeats.", "note": "This is one small glass. Its step scatters from glass to glass by 0.6 to 1.2 V, depending on the layer, so only the mean of many is a prediction. A state's shares are as our DFT code divides it among the atoms, and another division would give other shares.", "caution": "Some of these results are doubtful; see the notes after them.", "zero_of_the_shifts": "The blank only adds HfO₂ to HfO₂, which should shift nothing, yet its vacuum step lies 0.26 ± 0.05 V from that of the stack with no layer, for an unknown cause. So the zero of these shifts is unsure by about that much, and those from the blank were mostly more negative than the measured ones.", "threshold_shift_of_all_cells_V": {"mean": -0.433, "standard_error": 0.063, "cells": 128, "mean_from_the_stack_with_no_layer": -0.168}, "r2SCAN": {"vacuum_step_hafnia_less_silica_eV": -1.562, "slab_gap_eV": 3.619, "highest_filled_state_shares": {"O": 0.95, "Si": 0.0, "Hf": 0.03, "Sc": 0.01, "Nd": 0.01}, "lowest_empty_state_shares": {"O": 0.4, "Si": 0.0, "Hf": 0.6, "Sc": 0.0, "Nd": 0.0}, "threshold_shift_V": -0.824, "largest_force_left_eV_per_angstrom": 0.592, "dopants": {"Nd": {"effective_coordination_number": 5.48, "oxygen_bond_angstrom": 2.411, "share_of_its_oxygens_on_Si": 0.61, "share_of_its_oxygens_on_Hf": 0.43}, "Sc": {"effective_coordination_number": 5.12, "oxygen_bond_angstrom": 2.109, "share_of_its_oxygens_on_Si": 0.33, "share_of_its_oxygens_on_Hf": 0.67}}, "Si_O_Si_bridges": 41, "oxygens_on_one_Si": 14, "O_O_bonds": 0}, "structure_from_the_learned_potentials": {"cell_angstrom": [10.5, 10.5, 29.0], "elements": "O Si Si Si O O O Si O O O Si Si O Si O Si Si Si O Si O O Si O O O Si Si O O O O O Si O O Si O O Si O O O O Si O O Si O O O O Si O Si O O O Si Si O O Si O O O O O O O O Hf O O Hf O O O O Hf O O Hf Hf O Hf O O O Hf O Hf O O O O O Hf O Hf O O O Hf O O Hf O O Hf Hf O O Hf O O O O Hf Hf O O O O Hf O Hf O O Hf O O O Hf O O O Hf O Hf O O Hf O O O Sc O Nd Sc O O Nd O Nd O O O Nd Sc O Sc O", "tags": "11100011111001000110111001011001110001011000001100101011000001110010000121212211121221122211111221212111221211112122221122111122221211222222112111111111111111111111", "positions_angstrom": [[6.526, 9.885, 12.981], [3.101, 4.327, 11.214], [6.578, 7.134, 9.088], [1.159, 3.825, 5.914], [6.919, 7.622, 5.93], [6.469, 1.469, 6.151], [9.856, 4.585, 9.944], [8.237, 4.542, 10.392], [0.361, 7.235, 18.613], [1.865, 0.155, 13.19], [5.035, 0.048, 10.778], [8.874, 3.632, 6.239], [10.361, 4.846, 8.415], [6.025, 4.047, 14.141], [3.841, 4.795, 5.718], [1.033, 4.197, 7.501], [7.846, 0.888, 6.829], [8.218, 1.473, 9.766], [6.222, 0.458, 11.856], [4.77, 3.497, 5.319], [4.706, 7.433, 14.482], [1.507, 8.813, 16.559], [1.664, 3.683, 11.485], [8.081, 8.376, 6.814], [1.217, 0.791, 8.151], [2.747, 6.705, 17.661], [1.856, 8.238, 7.332], [2.985, 7.526, 11.859], [0.38, 0.045, 9.363], [8.982, 2.022, 6.533], [10.392, 9.069, 8.783], [2.809, 5.962, 11.381], [5.631, 8.134, 9.952], [1.493, 8.013, 12.385], [2.26, 1.358, 7.048], [3.602, 4.779, 7.317], [3.718, 9.927, 8.541], [0.91, 9.659, 12.385], [2.317, 4.683, 5.126], [7.795, 3.061, 9.849], [5.095, 2.95, 13.432], [7.567, 8.204, 8.373], [1.594, 2.268, 5.899], [10.159, 4.002, 5.288], [4.715, 6.122, 5.396], [6.066, 3.047, 6.202], [4.005, 3.751, 12.46], [5.855, 1.925, 12.457], [0.318, 7.854, 7.807], [0.245, 6.421, 8.581], [9.81, 1.217, 9.737], [8.157, 9.908, 6.272], [7.582, 0.695, 11.002], [4.162, 3.597, 8.259], [8.332, 4.676, 11.99], [4.462, 9.307, 9.924], [7.372, 3.883, 5.678], [3.384, 2.216, 7.86], [7.768, 0.681, 8.414], [3.17, 9.232, 7.165], [5.41, 7.195, 6.406], [3.899, 4.011, 9.812], [7.339, 5.85, 9.809], [0.314, 7.81, 17.057], [5.585, 6.609, 7.921], [2.811, 0.039, 6.272], [1.0, 10.163, 10.806], [9.612, 7.793, 6.686], [8.996, 4.578, 7.562], [4.389, 8.449, 6.474], [5.712, 3.369, 7.774], [3.248, 8.51, 10.628], [4.249, 0.018, 23.446], [5.858, 7.577, 17.626], [5.721, 0.019, 22.061], [2.211, 7.067, 19.542], [2.956, 8.775, 23.818], [8.241, 7.017, 21.867], [9.52, 8.829, 16.798], [9.326, 8.856, 19.694], [2.836, 0.277, 19.596], [8.245, 3.518, 21.868], [1.873, 1.44, 15.847], [4.249, 3.518, 23.449], [6.833, 5.271, 22.352], [9.679, 4.958, 19.403], [3.737, 1.909, 16.668], [5.716, 7.019, 22.059], [0.15, 1.768, 23.869], [0.15, 8.769, 23.871], [9.0, 6.861, 19.896], [3.079, 2.569, 18.599], [8.118, 3.558, 19.712], [4.392, 1.2, 20.26], [3.579, 10.467, 17.716], [2.996, 0.019, 21.86], [5.397, 8.767, 23.874], [0.671, 4.11, 17.362], [9.501, 3.518, 23.449], [1.77, 5.194, 20.216], [1.583, 5.273, 22.347], [4.009, 8.05, 19.488], [3.527, 3.888, 16.393], [6.496, 2.482, 20.033], [1.586, 1.77, 22.345], [0.465, 7.022, 22.056], [8.112, 3.434, 17.695], [6.836, 1.768, 22.354], [6.958, 8.27, 19.996], [1.442, 1.59, 20.313], [0.492, 0.165, 16.382], [5.588, 6.866, 19.441], [5.721, 3.519, 22.062], [7.223, 5.462, 20.262], [1.585, 8.771, 22.344], [0.47, 0.02, 22.055], [0.148, 5.27, 23.871], [5.394, 5.27, 23.875], [3.949, 6.224, 15.289], [7.621, 1.372, 17.028], [9.499, 7.019, 23.448], [8.247, 0.012, 21.868], [5.75, 2.209, 16.849], [4.94, 4.931, 19.062], [7.046, 9.985, 16.536], [9.965, 0.269, 19.893], [2.994, 3.521, 21.864], [9.504, 0.016, 23.448], [8.207, 5.271, 23.822], [8.21, 1.771, 23.823], [9.393, 5.095, 17.13], [2.954, 5.275, 23.818], [1.297, 4.651, 14.274], [8.212, 0.36, 18.663], [6.834, 8.769, 22.352], [2.989, 7.028, 21.862], [0.468, 3.521, 22.056], [2.957, 1.772, 23.817], [4.246, 7.02, 23.447], [5.398, 1.768, 23.874], [4.507, 3.115, 19.995], [1.678, 9.008, 20.23], [8.207, 8.768, 23.825], [7.718, 8.862, 18.035], [4.125, 7.578, 12.964], [0.192, 6.466, 16.167], [9.004, 6.854, 13.488], [3.814, 8.476, 17.115], [8.311, 6.753, 18.02], [8.094, 8.941, 14.243], [7.555, 5.522, 13.758], [4.156, 2.127, 14.484], [9.976, 9.602, 13.098], [0.239, 5.693, 12.573], [4.46, 8.776, 15.324], [5.643, 4.838, 16.427], [9.635, 2.286, 19.829], [8.158, 5.026, 15.589], [9.274, 1.088, 15.923], [1.973, 2.375, 13.575], [2.128, 5.274, 16.059], [6.293, 7.016, 14.386], [0.932, 3.509, 19.257], [0.656, 0.344, 18.307]]}, "structure_after_r2SCAN": {"cell_angstrom": [10.5, 10.5, 29.0], "elements": "O Si Si Si O O O Si O O O Si Si O Si O Si Si Si O Si O O Si O O O Si Si O O O O O Si O O Si O O Si O O O O Si O O Si O O O O Si O Si O O O Si Si O O Si O O O O O O O O Hf O O Hf O O O O Hf O O Hf Hf O Hf O O O Hf O Hf O O O O O Hf O Hf O O O Hf O O Hf O O Hf Hf O O Hf O O O O Hf Hf O O O O Hf O Hf O O Hf O O O Hf O O O Hf O Hf O O Hf O O O Sc O Nd Sc O O Nd O Nd O O O Nd Sc O Sc O", "tags": "11100011111001000110111001011001110001011000001100101011000001110010000121212211121221122211111221212111221211112122221122111122221211222222112111111111111111111111", "positions_angstrom": [[6.376, 10.021, 13.011], [2.905, 4.202, 11.057], [6.575, 7.132, 9.086], [1.159, 3.825, 5.914], [6.919, 7.622, 5.93], [6.469, 1.469, 6.151], [9.838, 4.586, 9.932], [8.201, 4.478, 10.303], [0.332, 7.044, 18.096], [1.106, -0.166, 13.5], [4.804, -0.103, 10.87], [8.874, 3.632, 6.239], [10.361, 4.846, 8.415], [5.88, 3.962, 13.883], [3.841, 4.795, 5.718], [1.033, 4.197, 7.501], [7.846, 0.888, 6.829], [8.189, 1.411, 9.776], [6.073, 0.447, 11.782], [4.77, 3.497, 5.319], [4.626, 7.298, 14.053], [1.494, 8.578, 16.041], [1.555, 3.379, 11.16], [8.081, 8.376, 6.814], [1.217, 0.791, 8.151], [2.702, 6.443, 17.196], [1.856, 8.238, 7.332], [2.753, 7.364, 11.579], [0.402, 0.04, 9.373], [8.982, 2.022, 6.533], [10.392, 9.069, 8.783], [2.424, 5.794, 11.201], [5.626, 8.116, 9.967], [1.318, 7.906, 12.184], [2.26, 1.358, 7.048], [3.602, 4.779, 7.317], [3.718, 9.927, 8.541], [0.579, 9.467, 12.205], [2.317, 4.683, 5.126], [7.793, 3.004, 9.765], [4.935, 2.9, 13.169], [7.567, 8.204, 8.373], [1.594, 2.268, 5.899], [10.159, 4.002, 5.288], [4.715, 6.122, 5.396], [6.066, 3.047, 6.202], [3.76, 3.744, 12.364], [5.705, 1.998, 12.099], [0.318, 7.854, 7.807], [0.245, 6.421, 8.581], [9.783, 1.14, 9.82], [8.157, 9.908, 6.272], [7.427, 0.608, 10.908], [4.162, 3.597, 8.259], [8.333, 4.506, 11.896], [4.37, 9.196, 9.897], [7.372, 3.883, 5.678], [3.384, 2.216, 7.86], [7.768, 0.681, 8.414], [3.17, 9.232, 7.165], [5.41, 7.195, 6.406], [3.91, 4.024, 9.787], [7.324, 5.82, 9.792], [0.279, 7.613, 16.53], [5.585, 6.609, 7.921], [2.811, 0.039, 6.272], [1.128, 10.219, 10.817], [9.612, 7.793, 6.686], [8.996, 4.578, 7.562], [4.389, 8.449, 6.474], [5.712, 3.369, 7.774], [3.096, 8.247, 10.292], [4.248, -0.197, 22.93], [5.749, 7.191, 17.094], [5.721, -0.196, 21.546], [2.164, 6.854, 19.036], [2.956, 8.561, 23.303], [8.241, 6.803, 21.351], [9.47, 8.594, 16.244], [9.307, 8.656, 19.195], [2.853, 0.027, 19.075], [8.244, 3.304, 21.352], [1.798, 1.413, 15.49], [4.249, 3.304, 22.933], [6.833, 5.057, 21.837], [9.662, 4.756, 18.903], [3.724, 1.727, 16.238], [5.716, 6.805, 21.543], [0.15, 1.553, 23.354], [0.149, 8.555, 23.356], [8.996, 6.66, 19.405], [3.069, 2.388, 18.153], [8.143, 3.316, 19.218], [4.407, 0.962, 19.747], [3.57, 10.255, 17.204], [2.995, -0.195, 21.345], [5.396, 8.553, 23.359], [0.669, 3.921, 16.911], [9.501, 3.304, 22.934], [1.748, 4.988, 19.72], [1.582, 5.058, 21.832], [3.966, 7.854, 18.974], [3.498, 3.707, 15.959], [6.529, 2.239, 19.555], [1.586, 1.556, 21.83], [0.465, 6.807, 21.541], [8.214, 3.134, 17.217], [6.836, 1.554, 21.839], [6.916, 8.069, 19.475], [1.457, 1.334, 19.795], [0.526, -0.045, 15.673], [5.551, 6.652, 18.948], [5.721, 3.305, 21.546], [7.209, 5.249, 19.753], [1.585, 8.556, 21.829], [0.47, -0.194, 21.54], [0.147, 5.055, 23.356], [5.394, 5.055, 23.359], [3.907, 6.091, 14.879], [7.613, 1.169, 16.497], [9.498, 6.805, 22.933], [8.247, -0.202, 21.353], [5.735, 2.028, 16.427], [4.935, 4.7, 18.587], [6.977, 9.758, 16.107], [10.055, 0.059, 19.309], [2.993, 3.306, 21.349], [9.503, -0.198, 22.932], [8.207, 5.057, 23.307], [8.21, 1.556, 23.308], [9.367, 4.91, 16.705], [2.953, 5.06, 23.302], [1.152, 4.298, 13.92], [8.265, 0.179, 18.12], [6.834, 8.554, 21.836], [2.989, 6.814, 21.347], [0.468, 3.307, 21.541], [2.957, 1.557, 23.302], [4.246, 6.806, 22.931], [5.397, 1.554, 23.359], [4.524, 2.874, 19.521], [1.633, 8.812, 19.715], [8.207, 8.554, 23.309], [7.756, 8.703, 17.589], [4.006, 7.384, 12.551], [0.166, 6.235, 15.678], [8.932, 6.693, 13.324], [3.74, 8.231, 16.619], [8.299, 6.582, 17.552], [7.971, 8.794, 13.93], [7.447, 5.414, 13.516], [4.025, 1.9, 14.083], [9.51, 9.265, 12.297], [0.078, 5.539, 12.369], [4.336, 8.657, 14.845], [5.524, 4.742, 16.099], [9.678, 2.074, 19.352], [7.949, 4.892, 15.34], [9.214, 0.776, 15.322], [1.849, 2.193, 13.233], [2.075, 5.028, 15.659], [6.228, 6.989, 13.916], [0.949, 3.268, 18.768], [0.649, 0.094, 17.706]]}, "notes_on_the_results": {"known_limit": "Where our DFT code holds a lanthanide's 4f shell in the core, it uses pslibrary's PAW files with an added f projector. That projector was set by agreement with VASP, so a repeat in VASP isn't wholly independent. "}, "run_times": ["melt and quench of 2 cells with the learned potential PET-MAD, 64 runs (164 atoms): 2,202 to 6,378 s each on 4 vCPUs (AMD EPYC, Intel Xeon).", "r²SCAN relaxation in our DFT code, 128 runs (164 atoms): 132 to 704 s each on 16 vCPUs (AMD EPYC, Intel Xeon).", "HSE06 single point in our DFT code, 4 runs (164 atoms): 435 to 778 s each on 16 vCPUs (AMD EPYC)."]}